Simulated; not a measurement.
{"formula": "InCl2", "space_group": "Pnna", "property": "orbital make-up of the electronic states", "method": {"name": "r²SCAN+rVV10, with Löwdin's projections of the states", "program": "our DFT code", "known_error": "In our tests on 61 crystals, our DFT code and VASP agreed within 0.05 eV on a centre and 1 point on a share nine times in ten, but another choice of orbitals often changes a share by 10 to 60% of itself, and typically moves a centre by 0.1 eV, or by 0.3 for an early metal's d and 0.7 for a metal's p."}, "notes": ["Our DFT code projects the states on free atoms' orbitals, made orthogonal by Löwdin's method, and our own script averages over energy, so counts and shares are approximate.", "A shell's centre is the mean energy of the middle 80% of its filled states, over all its element's atoms, and its marks are the means around their 10% and 90% points. Its count includes its share of the bonds, so a formally empty shell has one too.", "Energies are from the valence-band top, and states are counted down to −17 eV. A shell may have gaps between its marks, so its centre is a mean and needn't be a level. Weight in a distant band can pull a mark far out, and the centre too.", "The shares of the highest filled and the lowest empty state are means over any states that are degenerate with them. Those within 0.3 eV can differ, since a flatter band nearby can outweigh that state.", "The rest of the states lies in shells that aren't named, such as most elements' outer s, or in no orbital, as between the atoms.", "These states are calculated without spin–orbit coupling, which would split In 5p.", "The remaining notes are on the crystal's structure and ground state.", "The gap of a halide in r²SCAN+rVV10 is typically 25 to 35% too narrow, by our tests."], "values": {"filled_shells": {"In 5s": {"electrons_per_atom": 1.4, "centre_eV": -3.05, "lower_mark_eV": -9.1, "upper_mark_eV": -0.2}, "In 5p": {"electrons_per_atom": 1.0, "centre_eV": null, "lower_mark_eV": null, "upper_mark_eV": -2.6}, "Cl 3p": {"electrons_per_atom": 5.4, "centre_eV": -2.74, "lower_mark_eV": -4.5, "upper_mark_eV": -1.8}}, "shares_within_0.3_eV_of_the_valence_band_top_percent": {"In 5s": 58, "Cl 3p": 39, "In 5p": 2, "the rest": 2}, "shares_within_0.3_eV_of_the_conduction_band_bottom_percent": {"In 5s": 46, "Cl 3p": 28, "In 5p": 16, "the rest": 9}, "shares_of_the_highest_filled_state_percent": {"In 5s": 57, "Cl 3p": 40, "In 5p": 1, "the rest": 2}, "shares_of_the_lowest_empty_state_percent": {"In 5s": 45, "Cl 3p": 26, "In 5p": 19, "the rest": 10}}, "structure": {"cell": {"a": 7.658, "b": 9.663, "c": 9.77}, "sites": [["In", "4c", 0.25, 0, 0.1863], ["In", "4d", 0.6879, 0.25, 0.25], ["Cl", "8e", 0.002, 0.0525, 0.323], ["Cl", "8e", 0.1525, 0.688, 0.4517]], "relaxed_in": "r²SCAN+rVV10", "starting_structure": "a calculated one from the Materials Project"}, "ground_state": {"method": "r²SCAN+rVV10", "program": "our DFT code", "energy_above_hull_meV_per_atom": 54, "magnetic_order": "none"}, "notes_on_the_results": {"notes": ["Part of In 5p lies far down, among the s bands, which pull its lower mark down to −15.8 eV, and can pull its centre too, which comes out at −6.70 eV, so neither is given as a value.", "The remaining notes are on the crystal's structure and ground state.", "Another structure of this formula, one built by analogy with a form of TlCl₂, in space group I4_1/a, lies 9 meV per atom below the crystal."]}, "run_times": {"this_property": ["Our DFT code, r²SCAN+rVV10 single point with density of states (24 atoms, 36 k-points, 288-point k-mesh for the density of states): 1.9 min on 16 vCPUs (Intel Xeon)."]}}